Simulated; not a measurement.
{"guest": "O", "face": "C54-TiSi₂(111)", "about": "O on the face and between the atoms under it. That bears on whether it gathers at the face of a growing film of TiSi2, or is buried in it. The face was cut from the crystal with a = 4.81, b = 8.27, c = 8.54 Å, with Si outermost.", "coverage": "1 O atom in the cell, or 1.5 on each nm²", "method": "Plane-wave PAW DFT in VASP 6.6.1, with its usual datasets at 450 eV. rev-vdW-DF2 made the structures, from the proposals of the learned potential PET-MAD. RPBE, BEEF-vdW and r²SCAN+rVV10 are single points on those, with all lengths scaled to each one's own lattice. The face is an ideal one, in a small cell with no other defect, and energies are electronic unless they say otherwise. The slab is Ti18Si36, 10.6 Å thick with its lowest 15 atoms held, in a cell of 0.68 nm² by 24.4 Å. Its k-mesh is 3×2 shifted for structures and 5×4 shifted for energies, which are extrapolated from a Gaussian smearing of 0.2 eV, and have a dipole correction. The slab's runs have no spin, and each state was tested for a magnet from one start in rev-vdW-DF2. As the clean slab relaxed, an atom moved by 1.07 Å from the ideal cut. Against rev-vdW-DF2's, lengths are +0.7% in RPBE, -0.1% in BEEF-vdW, -0.4% in r²SCAN+rVV10. A depth is measured from the surface that a ball of radius 4 Å traces as it rolls over the film's nuclei. An atom is on the face where that is negative, shallow down to 2.15 Å, and deep from there to 4.3 Å.", "search": "PET-MAD relaxed 224 starts of the atom, on the face and under it, and found 48 minima that leave the other atoms on their sites. DFT relaxed the lowest few of each zone, and also started in up to three shallow holes where PET-MAD has no minimum. A zone's state is the lowest that ended there. Any structure in which whole planes of the film had slid was set aside, even if lower, since these values are for the unfaulted film. PET-MAD then tried 96 bands between near minima, and 48 pushes of the atom. A top is the highest saddle that DFT converged on the lowest route that was found between two states, and was followed down on both sides. A route may begin at any site on the face whose depth is less than −0.8 Å, since moves along the face are taken to be easier. A lower state or route may exist, and a hop this near the face needn't have the bulk's barrier.", "known_errors": ["Our check against measurements, mostly quoted ones, had only lone atoms in pure metals, with no halogen and only two on a lattice site. It added the interstitials' zero-point energies. For the deepest H's energy against the enthalpy of solution in the bulk, in 14 cases (H), rev-vdW-DF2 was off by a mean 0.11 eV (24% of their mean size), and by 21% in the changes between them, which met our mark. The first figure is 42% in RPBE, 52% in BEEF-vdW and 23% in r²SCAN+rVV10. For the face's state against the deepest, beside the enthalpy of segregation, in 15 cases (C, S, Si and H), rev-vdW-DF2 was off by a mean 0.29 eV (23% of their mean size), and by 56% in the changes between them, which missed our mark. The first figure is 25% in RPBE, 25% in BEEF-vdW and 30% in r²SCAN+rVV10. Those on a lattice site were off by 0.70 eV (50%) and 0.75 eV (79%), against measurements that we had marked beforehand as weak.", "For the barriers against measured ones, most of which are of diffusion in the bulk and were set beside the inner hop's, in 15 cases (C, H, N and O), rev-vdW-DF2 was off by a mean 0.24 eV (18% of their mean size), and by 34% in the changes between them, which missed our mark. The first figure is 17% in RPBE, 19% in BEEF-vdW and 19% in r²SCAN+rVV10.", "In random samples, the differences between a case's states and tops moved by a mean 0.01 eV (1% of their mean size) and at most 0.10 eV, in 174 cases, with two more k-points each way in rev-vdW-DF2. Lone atoms' formation energies then moved by a mean 0.01 eV (1% of their mean size) and at most 0.14 eV, in 171 cases. The Bader charges' grid wasn't tested.", "Our DFT code, a second code with its own datasets, differed on the energies between states and tops by a mean 0.02 eV (1% of their mean size) and at most 0.14 eV, in 122 cases, and in r²SCAN+rVV10 by a mean 0.02 eV (1% of their mean size) and at most 0.15 eV, in 122 cases. It didn't repeat the formation energies.", "On lattice sites, a larger slab moved those differences in rev-vdW-DF2 by a mean 0.11 eV (13% of their mean size) and at most 0.53 eV, in 18 cases, and the formation energies by a mean 0.09 eV (5% of their mean size) and at most 0.59 eV, in 20 cases.", "Between the atoms, a larger slab moved those differences in rev-vdW-DF2 by a mean 0.08 eV (4% of their mean size) and at most 0.37 eV, in 9 cases, and the formation energies by a mean 0.05 eV (4% of their mean size) and at most 0.20 eV, in 9 cases.", "With three times the starts, on the same potential, 1 of 119 states and 1 of 15 tops were new or over 0.05 eV lower."], "states": {"on the face": {"formation_energy_eV": {"from": "H2O less H2, in the gas", "rev-vdW-DF2": -1.16, "RPBE": -0.82, "BEEF-vdW": -1.07, "r²SCAN+rVV10": -1.17, "range": "0.35 eV, 33% of their mean size", "signs": "agree"}, "in_rev-vdW-DF2": {"depth_Å": -1.35, "height_over_the_clean_face's_outermost_atoms_Å": 0.82, "nearest_neighbours_Å": {"Si": [1.64], "Ti": [1.92]}, "bader_charge_e": -1.37, "largest_move_of_a_film_atom_Å": 0.55, "strain_energy_of_the_film_without_its_guests_on_the_structures_mesh_eV": 0.37, "wavenumbers_cm-1": "164 442 667", "it_and_its_neighbours_Å": "O 0.00 0.00 0.82; Si -1.31 0.76 0.19; Ti 0.70 -0.79 -0.79"}}, "shallow": {"formation_energy_eV": {"from": "H2O less H2, in the gas", "rev-vdW-DF2": 0.5, "RPBE": 1.16, "BEEF-vdW": 0.9, "r²SCAN+rVV10": 0.65, "range": "0.66 eV, 82% of their mean size", "signs": "agree"}, "energy_over_that_on_the_face_eV": {"rev-vdW-DF2": 1.66, "RPBE": 1.98, "BEEF-vdW": 1.97, "r²SCAN+rVV10": 1.82, "range": "0.32 eV, 17% of their mean size", "signs": "agree"}, "in_rev-vdW-DF2": {"depth_Å": 1.07, "height_over_the_clean_face's_outermost_atoms_Å": -1.72, "nearest_neighbours_Å": {"Si": [1.77, 1.89], "Ti": [1.98, 2.01]}, "bader_charge_e": -1.59, "largest_move_of_a_film_atom_Å": 0.47, "strain_energy_of_the_film_without_its_guests_on_the_structures_mesh_eV": 0.8, "wavenumbers_cm-1": "377 459 522", "it_and_its_neighbours_Å": "O 0.00 0.00 -1.72; Si -0.51 0.75 -3.24; Si -1.14 -0.06 -0.22; Ti 1.32 -1.48 -1.72; Ti 0.64 1.70 -0.87"}}, "deep": {"formation_energy_eV": {"from": "H2O less H2, in the gas", "rev-vdW-DF2": 0.65, "RPBE": 1.27, "BEEF-vdW": 1.02, "r²SCAN+rVV10": 0.76, "range": "0.62 eV, 67% of their mean size", "signs": "agree"}, "energy_over_that_on_the_face_eV": {"rev-vdW-DF2": 1.81, "RPBE": 2.09, "BEEF-vdW": 2.08, "r²SCAN+rVV10": 1.93, "range": "0.28 eV, 14% of their mean size", "signs": "agree"}, "in_rev-vdW-DF2": {"depth_Å": 2.42, "height_over_the_clean_face's_outermost_atoms_Å": -3.36, "nearest_neighbours_Å": {"Si": [1.8, 1.85], "Ti": [2.02, 2.18]}, "bader_charge_e": -1.59, "largest_move_of_a_film_atom_Å": 0.4, "strain_energy_of_the_film_without_its_guests_on_the_structures_mesh_eV": 0.97, "wavenumbers_cm-1": "329 411 536", "it_and_its_neighbours_Å": "O 0.00 0.00 -3.36; Si 0.70 1.10 -4.60; Si -0.08 -1.85 -3.36; Ti -0.13 0.30 -1.37; Ti -1.73 0.20 -4.66"}}}, "barriers": {"rates": "By transition-state theory for one atom, at kT/h over the highest in free energy of the top and the two states, with no tunnelling or count of equivalent paths. Only that atom vibrates, harmonically and as in rev-vdW-DF2, with modes under 50 cm⁻¹ raised to that. At a top it has the two modes across its own motion.", "°C": [200, 300, 400], "from the face to the shallow state": {"route": "PET-MAD's route has 1 saddle. DFT tried the tops of 3 routes.", "inward": {"barrier_eV": {"rev-vdW-DF2": 1.75, "RPBE": 2.07, "BEEF-vdW": 2.05, "r²SCAN+rVV10": 1.98, "range": "0.32 eV, 16% of their mean size"}, "rev-vdW-DF2_zero_point_change_to_the_top_eV": -0.02, "rev-vdW-DF2_prefactor_at_300_°C_per_s": "4.3e+12", "log10_rate_constant_per_s": {"rev-vdW-DF2": [-5.9, -2.6, -0.3], "RPBE": [-9.2, -5.4, -2.7], "BEEF-vdW": [-9.1, -5.3, -2.6], "r²SCAN+rVV10": [-8.3, -4.6, -2.0], "range": [3.3, 2.8, 2.4]}}, "outward": {"barrier_eV": {"rev-vdW-DF2": 0.09, "RPBE": 0.09, "BEEF-vdW": 0.08, "r²SCAN+rVV10": 0.16, "range": "0.08 eV, 76% of their mean size"}, "rev-vdW-DF2_zero_point_change_to_the_top_eV": -0.02, "rev-vdW-DF2_prefactor_at_300_°C_per_s": "7.1e+12", "log10_rate_constant_per_s": {"rev-vdW-DF2": [12.1, 12.3, 12.4], "RPBE": [12.1, 12.3, 12.4], "BEEF-vdW": [12.1, 12.3, 12.4], "r²SCAN+rVV10": [11.4, 11.7, 11.9], "range": [0.7, 0.6, 0.5]}}, "top_in_rev-vdW-DF2": {"depth_Å": 0.65, "height_over_the_clean_face's_outermost_atoms_Å": -1.38, "nearest_neighbours_Å": {"Si": [1.81, 2.01], "Ti": [1.95, 1.98]}, "bader_charge_e": -1.53, "largest_move_of_a_film_atom_Å": 0.62, "strain_energy_of_the_film_without_its_guests_on_the_structures_mesh_eV": 0.89, "wavenumbers_cm-1": "444 569", "it_and_its_neighbours_Å": "O 0.00 0.00 -1.38; Si -1.31 0.09 -0.14; Ti 1.29 -1.41 -1.79; Ti 0.57 1.83 -0.88; Si -0.45 0.80 -3.16"}, "minima_on_its_two_sides_in_rev-vdW-DF2": {"outer": {"is": "on the face", "depth_Å": -0.99, "eV_against_the_top_on_the_structures_mesh": -1.66}, "inner": {"is": "shallow", "depth_Å": 1.07, "eV_against_the_top_on_the_structures_mesh": -0.08}}}, "from the shallow state to the deep state": {"route": "PET-MAD's route has 4 saddles, of which DFT tried the highest 4. DFT tried the tops of 3 routes.", "inward": {"barrier_eV": {"rev-vdW-DF2": 0.63, "RPBE": 0.57, "BEEF-vdW": 0.6, "r²SCAN+rVV10": 0.64, "range": "0.07 eV, 11% of their mean size"}, "rev-vdW-DF2_zero_point_change_to_the_top_eV": -0.03, "rev-vdW-DF2_prefactor_at_300_°C_per_s": "9.0e+12", "log10_rate_constant_per_s": {"rev-vdW-DF2": [6.5, 7.6, 8.5], "RPBE": [7.1, 8.2, 8.9], "BEEF-vdW": [6.9, 8.0, 8.8], "r²SCAN+rVV10": [6.4, 7.6, 8.4], "range": [0.7, 0.6, 0.5]}}, "outward": {"barrier_eV": {"rev-vdW-DF2": 0.48, "RPBE": 0.46, "BEEF-vdW": 0.48, "r²SCAN+rVV10": 0.53, "range": "0.07 eV, 14% of their mean size"}, "rev-vdW-DF2_zero_point_change_to_the_top_eV": -0.03, "rev-vdW-DF2_prefactor_at_300_°C_per_s": "7.9e+12", "log10_rate_constant_per_s": {"rev-vdW-DF2": [8.0, 8.9, 9.5], "RPBE": [8.2, 9.1, 9.7], "BEEF-vdW": [8.0, 8.9, 9.5], "r²SCAN+rVV10": [7.5, 8.4, 9.1], "range": [0.7, 0.7, 0.6]}}, "top_in_rev-vdW-DF2": {"depth_Å": 2.0, "height_over_the_clean_face's_outermost_atoms_Å": -2.86, "nearest_neighbours_Å": {"Si": [1.81, 1.86], "Ti": [1.96]}, "bader_charge_e": -1.56, "largest_move_of_a_film_atom_Å": 0.52, "strain_energy_of_the_film_without_its_guests_on_the_structures_mesh_eV": 1.27, "wavenumbers_cm-1": "317 534", "it_and_its_neighbours_Å": "O 0.00 0.00 -2.86; Si 1.44 -1.06 -3.18; Si -0.23 0.86 -4.50; Ti -1.11 0.06 -1.25"}, "minima_on_its_two_sides_in_rev-vdW-DF2": {"outer": {"is": "shallow", "depth_Å": 1.58, "eV_against_the_top_on_the_structures_mesh": -0.39}, "inner": {"is": "deep", "depth_Å": 2.23, "eV_against_the_top_on_the_structures_mesh": -0.29}}}}, "run_times": ["rev-vdW-DF2 single points on a crystal at several volumes in VASP (6 atoms): 784 s on 16 vCPUs (AMD EPYC).", "RPBE single points on a crystal at several volumes in VASP (6 atoms): 281 s on 16 vCPUs (AMD EPYC).", "BEEF-vdW single points on a crystal at several volumes in VASP (6 atoms): 917 s on 16 vCPUs (AMD EPYC).", "r²SCAN+rVV10 single points on a crystal at several volumes in VASP (6 atoms): 1,004 s on 16 vCPUs (AMD EPYC).", "a search with the learned potential PET-MAD, 6 runs (54 to 55 atoms): 22 to 5,332 s each on 16 vCPUs (AMD EPYC).", "rev-vdW-DF2 relaxation of a slab in VASP, with the learned potential PET-MAD choosing the steps, 17 runs (54 to 55 atoms): 229 to 2,071 s each on 16 vCPUs (AMD EPYC, Intel Xeon).", "rev-vdW-DF2 single point on a slab in VASP, with Bader's charges by critic2, 7 runs (54 to 55 atoms): 483 to 832 s each on 16 vCPUs (AMD EPYC).", "RPBE, BEEF-vdW and r²SCAN+rVV10 single points on a slab in VASP, 6 runs (54 to 55 atoms): 1,650 to 6,208 s each on 16 vCPUs (AMD EPYC, Intel Xeon).", "rev-vdW-DF2 test for spin in VASP (54 atoms): 1,102 s on 16 vCPUs (AMD EPYC).", "rev-vdW-DF2 test for spin, force constants of a guest, and single point without it in VASP, 5 runs (55 atoms): 1,336 to 3,693 s each on 16 vCPUs (AMD EPYC).", "rev-vdW-DF2 search for a saddle in VASP, with the learned potential PET-MAD choosing the steps, 9 runs (55 atoms): 414 to 1,125 s each on 16 vCPUs (AMD EPYC, Intel Xeon).", "rev-vdW-DF2 relaxations from a saddle's two sides in VASP, with the learned potential PET-MAD choosing the steps (55 atoms): 1,386 s on 16 vCPUs (AMD EPYC).", "rev-vdW-DF2 band between two minima in VASP, with the learned potential PET-MAD choosing the steps, 2 runs (55 atoms): 554 to 2,266 s each on 32 vCPUs (AMD EPYC).", "rev-vdW-DF2 relaxation of a molecule, and its single points in four functionals, in VASP, 2 runs (2 to 3 atoms): 132 to 209 s each on 16 vCPUs (AMD EPYC)."]}